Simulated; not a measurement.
{"material": "Cu₃Au(111) on ZrSi₂(001) (C49 structure)", "family": "metal films on ceramics with which they would react", "design": {"metal": "Cu3Au(111)", "substrate": "ZrSi2(001)"}, "interface": "Cu₃Au(111) on ZrSi₂(001) (C49 structure)", "metal_structure": "L1₂", "model": "A clean film on a clean face, at 0 K. It is strained to a common cell with at least six of its atoms to a layer, and never to a smaller one or a multiple of that, even where the two lattices match, so it usually meets the face at many different sites. The work of adhesion is the work to part them, or twice the metal's surface energy if that is less. The contact angle follows from it by the Young–Dupré equation.", "method": "r²SCAN+rVV10 with PAW at 450 eV, in the DFT code. The learned potential PET-MAD searched for the face's reconstruction and the film's placing, and DFT relaxed the lowest that it found, with the ceramic's lower half held and the film's outer layers rigid. There is no dipole correction. Each material's crystal and surface energy, and an insulator's band edges, were calculated once beforehand, and aren't among this design's timed runs.", "check_against_measurements": {"summary": "This method failed its check. On 45 pairs that would react, changes in the work of adhesion were 1.3 J/m² from those of liquid drops, mostly read at second hand, where 0.45 was allowed and predicting none gives 0.94. Under half of the large changes had the right sign. The drops' works were divided by 0.78, for temperature. A real drop lies on the products of its reaction, while this film lies on the unreacted crystal. The angle was not scored, and the height and any barrier are unchecked.", "properties": {}}, "warnings": ["To fit the cell, the film is strained by over 7% in one direction, far more than a thick film would hold. The work to part is that strained film's, while the metal's surface energy, which sets the contact angle and caps the work of adhesion, is the unstrained one.", "The film is perfectly ordered, and none of its elements is let gather at a face. Its contact angle is only formal."], "caution": "Some of these results are doubtful; see the notes after them.", "work_of_adhesion_J_per_m2": 2.74, "work_to_part_J_per_m2": 2.74, "work_to_part_before_sides_relax_J_per_m2": 3.52, "work_to_part_by_PET_MAD_J_per_m2": 2.39, "given_back_as_sides_relax_J_per_m2": {"film": 0.61, "ceramic": 0.18}, "contact_angle_degrees": 47, "metal_surface_energy_J_per_m2": 1.63, "ceramic_surface_energy_mean_of_both_faces_J_per_m2": 1.75, "first_layer_above_highest_ceramic_atom_angstrom": 1.64, "first_layer_to_nearest_ceramic_atom": {"Au–Zr": {"least_angstrom": 2.78, "mean_angstrom": 3.23, "film_atoms": 6, "film_atoms_near_the_least": 4, "near_means_within_angstrom": 0.35}, "Au–Si": {"least_angstrom": 2.44, "mean_angstrom": 2.61, "film_atoms": 6, "film_atoms_near_the_least": 5, "near_means_within_angstrom": 0.35}, "Cu–Zr": {"least_angstrom": 2.66, "mean_angstrom": 3.09, "film_atoms": 18, "film_atoms_near_the_least": 11, "near_means_within_angstrom": 0.35}, "Cu–Si": {"least_angstrom": 2.26, "mean_angstrom": 2.51, "film_atoms": 18, "film_atoms_near_the_least": 16, "near_means_within_angstrom": 0.35}}, "in_the_top_angstrom_of_a_cell_of_the_bare_face": "2 Si and 1 Zr", "area_angstrom2": 136.4, "film_principal_strains": [0.0462, -0.0914], "angle_as_laid_between_film_shortest_in_plane_bond_and_face_shortest_repeat_degrees": 26.7, "k_mesh": [3, 2, 1], "crystals": ["ZrSi₂ is indexed in Cmcm, with a = 3.685 Å, b = 14.809 Å, c = 3.661 Å, as DFT relaxed it. It started from the Crystallography Open Database's entry 1532424, which PET-MAD relaxed first.", "Cu₃Au is indexed in Pm-3m, with a = 3.716 Å, as DFT relaxed it. It started from the Crystallography Open Database's entry 9013496, which PET-MAD relaxed first."], "structure_relaxed_by_PET_MAD": {"cell_angstrom": [[5.851, -7.151, 0.0], [10.299, 10.727, 0.0], [0.0, 0.0, 29.102]], "elements": ["Zr", "Zr", "Zr", "Zr", "Zr", "Si", "Si", "Si", "Si", "Si", "Si", "Si", "Si", "Si", "Si", "Zr", "Zr", "Zr", "Zr", "Zr", "Si", "Si", "Si", "Si", "Si", "Si", "Si", "Si", "Si", "Si", "Zr", "Zr", "Zr", "Zr", "Zr", "Si", "Si", "Si", "Si", "Si", "Si", "Si", "Si", "Si", "Si", "Zr", "Zr", "Zr", "Zr", "Zr", "Si", "Si", "Si", "Si", "Si", "Si", "Si", "Si", "Si", "Si", "Zr", "Zr", "Zr", "Zr", "Zr", "Si", "Si", "Si", "Si", "Si", "Si", "Si", "Si", "Si", "Si", "Zr", "Zr", "Zr", "Zr", "Zr", "Si", "Si", "Si", "Si", "Si", "Si", "Si", "Si", "Si", "Si", "Cu", "Cu", "Cu", "Cu", "Cu", "Cu", "Cu", "Cu", "Cu", "Cu", "Cu", "Cu", "Cu", "Cu", "Cu", "Cu", "Cu", "Cu", "Au", "Au", "Au", "Au", "Au", "Au", "Cu", "Cu", "Cu", "Cu", "Cu", "Cu", "Cu", "Cu", "Cu", "Cu", "Cu", "Cu", "Cu", "Cu", "Cu", "Cu", "Cu", "Cu", "Au", "Au", "Au", "Au", "Au", "Au", "Cu", "Cu", "Cu", "Cu", "Cu", "Cu", "Cu", "Cu", "Cu", "Cu", "Cu", "Cu", "Cu", "Cu", "Cu", "Cu", "Cu", "Cu", "Au", "Au", "Au", "Au", "Au", "Au", "Cu", "Cu", "Cu", "Cu", "Cu", "Cu", "Cu", "Cu", "Cu", "Cu", "Cu", "Cu", "Cu", "Cu", "Cu", "Cu", "Cu", "Cu", "Au", "Au", "Au", "Au", "Au", "Au"], "positions_angstrom": [[5.251, -3.205, 5.695], [6.14, 0.37, 5.695], [14.66, 3.946, 5.695], [7.03, 3.946, 5.695], [7.92, 7.521, 5.695], [10.371, 8.81, 5.5], [6.812, -5.492, 5.5], [9.481, 5.234, 5.5], [7.702, -1.917, 5.5], [8.592, 1.659, 5.5], [3.647, -0.908, 5.736], [4.537, 2.668, 5.736], [13.056, 6.243, 5.736], [11.277, -0.908, 5.736], [12.167, 2.668, 5.736], [1.467, -0.365, 7.399], [8.208, -3.941, 7.399], [10.877, 6.786, 7.399], [9.097, -0.365, 7.399], [9.987, 3.21, 7.399], [6.447, -1.604, 7.464], [7.336, 1.972, 7.464], [5.557, -5.18, 7.464], [8.226, 5.547, 7.464], [9.116, 9.123, 7.464], [3.144, -2.681, 7.385], [4.033, 0.895, 7.385], [12.553, 4.47, 7.385], [4.923, 4.47, 7.385], [11.663, 0.895, 7.385], [5.222, -3.198, 9.293], [6.112, 0.378, 9.293], [14.631, 3.953, 9.293], [7.001, 3.953, 9.293], [7.891, 7.529, 9.293], [10.602, 8.753, 9.293], [7.043, -5.549, 9.293], [9.712, 5.177, 9.293], [7.933, -1.974, 9.293], [8.822, 1.602, 9.293], [3.597, -0.895, 9.293], [4.486, 2.681, 9.293], [13.006, 6.256, 9.293], [11.227, -0.895, 9.293], [12.116, 2.681, 9.293], [1.511, -0.393, 11.13], [8.244, -3.931, 11.12], [10.927, 6.77, 11.124], [9.132, -0.365, 11.135], [10.034, 3.206, 11.135], [6.403, -1.614, 11.139], [7.278, 2.001, 11.125], [5.539, -5.161, 11.136], [8.197, 5.552, 11.13], [9.099, 9.135, 11.13], [3.151, -2.712, 11.107], [4.033, 0.888, 11.095], [12.567, 4.474, 11.093], [4.933, 4.486, 11.1], [11.671, 0.908, 11.08], [5.24, -3.233, 13.015], [6.118, 0.359, 12.942], [14.677, 3.972, 12.949], [7.01, 3.983, 12.98], [7.941, 7.526, 12.936], [10.544, 8.726, 13.006], [7.057, -5.54, 12.969], [9.662, 5.207, 12.99], [7.85, -1.933, 13.015], [8.688, 1.666, 12.977], [3.571, -0.976, 12.93], [4.468, 2.67, 12.793], [12.976, 6.212, 13.031], [11.23, -0.856, 12.978], [12.159, 2.705, 12.969], [1.455, -0.407, 14.767], [8.317, -3.931, 14.732], [10.873, 6.74, 14.855], [9.092, -0.265, 14.742], [10.071, 3.186, 14.666], [6.606, -1.729, 15.105], [7.606, 2.109, 15.192], [5.735, -5.266, 14.931], [8.318, 5.446, 15.014], [9.111, 9.302, 14.918], [3.04, -2.742, 14.727], [3.871, 0.824, 14.549], [12.601, 4.432, 14.815], [5.092, 4.941, 15.017], [11.702, 0.93, 14.629], [18.498, 0.838, 17.019], [23.749, 13.567, 16.822], [22.045, 3.99, 15.68], [17.29, 5.717, 16.96], [24.595, 7.485, 16.854], [20.374, 9.949, 17.218], [20.04, 2.563, 16.165], [15.444, 4.166, 16.876], [22.564, 5.923, 17.334], [20.558, 7.478, 17.002], [25.592, 9.668, 17.258], [21.886, 11.903, 16.938], [17.925, 3.286, 17.432], [13.273, 5.513, 16.844], [21.507, 6.257, 14.968], [17.984, 8.04, 17.18], [24.042, 11.175, 15.852], [19.58, 12.425, 17.007], [15.256, 7.346, 16.412], [15.983, 1.526, 17.053], [17.926, 10.553, 17.297], [19.806, 5.05, 16.994], [21.447, 14.715, 17.095], [22.749, 9.2, 17.026], [14.394, 5.64, 19.106], [25.847, 11.022, 19.348], [17.598, 9.252, 19.454], [19.162, 3.883, 19.407], [21.166, 12.867, 19.191], [22.336, 7.589, 19.195], [16.121, 7.373, 19.002], [17.307, 1.965, 19.344], [19.441, 11.045, 19.33], [20.757, 5.729, 19.283], [22.958, 14.581, 19.258], [24.109, 9.246, 19.293], [13.829, 8.252, 19.299], [14.973, 2.935, 19.171], [17.027, 11.731, 19.425], [18.443, 6.457, 19.102], [20.532, 15.426, 19.354], [21.79, 10.157, 19.309], [16.705, 4.698, 19.292], [12.022, 6.468, 19.057], [19.971, 8.396, 19.297], [15.406, 9.996, 18.413], [23.523, 11.916, 19.004], [18.738, 13.638, 19.242], [15.221, 8.651, 21.456], [16.43, 3.287, 21.456], [18.654, 12.226, 21.456], [19.863, 6.863, 21.456], [22.087, 15.802, 21.456], [23.296, 10.438, 21.456], [13.504, 6.863, 21.456], [25.012, 12.226, 21.456], [16.937, 10.438, 21.456], [18.146, 5.075, 21.456], [20.37, 14.014, 21.456], [21.579, 8.651, 21.456], [15.825, 5.969, 21.456], [17.034, 0.606, 21.456], [19.258, 9.544, 21.456], [20.467, 4.181, 21.456], [22.691, 13.12, 21.456], [23.9, 7.757, 21.456], [18.751, 2.393, 21.456], [14.109, 4.181, 21.456], [22.184, 5.969, 21.456], [17.542, 7.757, 21.456], [25.617, 9.544, 21.456], [20.975, 11.332, 21.456], [18.38, 0.904, 23.602], [24.037, 13.418, 23.602], [21.813, 4.479, 23.602], [17.171, 6.267, 23.602], [25.246, 8.055, 23.602], [20.604, 9.842, 23.602], [20.097, 2.691, 23.602], [15.455, 4.479, 23.602], [23.53, 6.267, 23.602], [18.888, 8.055, 23.602], [26.963, 9.842, 23.602], [22.321, 11.63, 23.602], [17.776, 3.585, 23.602], [13.134, 5.373, 23.602], [21.209, 7.161, 23.602], [16.567, 8.949, 23.602], [24.642, 10.736, 23.602], [20.0, 12.524, 23.602], [14.85, 7.161, 23.602], [16.059, 1.798, 23.602], [18.283, 10.736, 23.602], [19.492, 5.373, 23.602], [21.716, 14.312, 23.602], [22.925, 8.949, 23.602]]}, "structure_relaxed_by_DFT": {"cell_angstrom": [[5.851, -7.151, 0.0], [10.299, 10.727, 0.0], [0.0, 0.0, 29.102]], "elements": ["Zr", "Zr", "Zr", "Zr", "Zr", "Si", "Si", "Si", "Si", "Si", "Si", "Si", "Si", "Si", "Si", "Zr", "Zr", "Zr", "Zr", "Zr", "Si", "Si", "Si", "Si", "Si", "Si", "Si", "Si", "Si", "Si", "Zr", "Zr", "Zr", "Zr", "Zr", "Si", "Si", "Si", "Si", "Si", "Si", "Si", "Si", "Si", "Si", "Zr", "Zr", "Zr", "Zr", "Zr", "Si", "Si", "Si", "Si", "Si", "Si", "Si", "Si", "Si", "Si", "Zr", "Zr", "Zr", "Zr", "Zr", "Si", "Si", "Si", "Si", "Si", "Si", "Si", "Si", "Si", "Si", "Zr", "Zr", "Zr", "Zr", "Zr", "Si", "Si", "Si", "Si", "Si", "Si", "Si", "Si", "Si", "Si", "Cu", "Cu", "Cu", "Cu", "Cu", "Cu", "Cu", "Cu", "Cu", "Cu", "Cu", "Cu", "Cu", "Cu", "Cu", "Cu", "Cu", "Cu", "Au", "Au", "Au", "Au", "Au", "Au", "Cu", "Cu", "Cu", "Cu", "Cu", "Cu", "Cu", "Cu", "Cu", "Cu", "Cu", "Cu", "Cu", "Cu", "Cu", "Cu", "Cu", "Cu", "Au", "Au", "Au", "Au", "Au", "Au", "Cu", "Cu", "Cu", "Cu", "Cu", "Cu", "Cu", "Cu", "Cu", "Cu", "Cu", "Cu", "Cu", "Cu", "Cu", "Cu", "Cu", "Cu", "Au", "Au", "Au", "Au", "Au", "Au", "Cu", "Cu", "Cu", "Cu", "Cu", "Cu", "Cu", "Cu", "Cu", "Cu", "Cu", "Cu", "Cu", "Cu", "Cu", "Cu", "Cu", "Cu", "Au", "Au", "Au", "Au", "Au", "Au"], "positions_angstrom": [[5.251, -3.205, 5.695], [6.14, 0.37, 5.695], [14.66, 3.946, 5.695], [7.03, 3.946, 5.695], [7.92, 7.521, 5.695], [10.371, 8.81, 5.5], [6.812, -5.492, 5.5], [9.481, 5.234, 5.5], [7.702, -1.917, 5.5], [8.592, 1.659, 5.5], [3.647, -0.908, 5.736], [4.537, 2.668, 5.736], [13.056, 6.243, 5.736], [11.277, -0.908, 5.736], [12.167, 2.668, 5.736], [1.467, -0.365, 7.399], [8.208, -3.941, 7.399], [10.877, 6.786, 7.399], [9.097, -0.365, 7.399], [9.987, 3.21, 7.399], [6.447, -1.604, 7.464], [7.336, 1.972, 7.464], [5.557, -5.18, 7.464], [8.226, 5.547, 7.464], [9.116, 9.123, 7.464], [3.144, -2.681, 7.385], [4.033, 0.895, 7.385], [12.553, 4.47, 7.385], [4.923, 4.47, 7.385], [11.663, 0.895, 7.385], [5.222, -3.198, 9.293], [6.112, 0.378, 9.293], [14.631, 3.953, 9.293], [7.001, 3.953, 9.293], [7.891, 7.529, 9.293], [10.602, 8.753, 9.293], [7.043, -5.549, 9.293], [9.712, 5.177, 9.293], [7.933, -1.974, 9.293], [8.822, 1.602, 9.293], [3.597, -0.895, 9.293], [4.486, 2.681, 9.293], [13.006, 6.256, 9.293], [11.227, -0.895, 9.293], [12.116, 2.681, 9.293], [1.512, -0.386, 11.14], [8.242, -3.939, 11.138], [10.923, 6.774, 11.14], [9.135, -0.367, 11.139], [10.032, 3.21, 11.143], [6.439, -1.616, 11.14], [7.304, 1.992, 11.128], [5.554, -5.167, 11.136], [8.218, 5.548, 11.129], [9.118, 9.132, 11.132], [3.153, -2.711, 11.106], [4.036, 0.885, 11.089], [12.568, 4.479, 11.109], [4.932, 4.495, 11.118], [11.676, 0.909, 11.09], [5.265, -3.221, 13.022], [6.132, 0.35, 12.96], [14.688, 3.968, 12.97], [7.036, 3.978, 12.994], [7.956, 7.522, 12.935], [10.558, 8.733, 13.008], [7.031, -5.542, 12.978], [9.681, 5.21, 12.995], [7.878, -1.934, 13.024], [8.706, 1.648, 12.983], [3.586, -0.974, 12.944], [4.485, 2.661, 12.79], [13.008, 6.226, 13.036], [11.249, -0.867, 12.963], [12.17, 2.705, 12.963], [1.469, -0.386, 14.752], [8.31, -3.949, 14.72], [10.911, 6.754, 14.832], [9.145, -0.284, 14.719], [10.078, 3.176, 14.64], [6.626, -1.707, 15.079], [7.607, 2.061, 15.147], [5.704, -5.238, 14.925], [8.336, 5.488, 14.986], [9.146, 9.255, 14.885], [3.078, -2.713, 14.728], [3.864, 0.81, 14.551], [12.572, 4.452, 14.79], [5.069, 4.887, 14.942], [11.7, 0.937, 14.609], [18.478, 0.817, 16.989], [23.738, 13.543, 16.822], [21.999, 3.979, 15.693], [17.251, 5.701, 16.93], [24.591, 7.492, 16.795], [20.366, 9.937, 17.21], [20.015, 2.582, 16.279], [15.439, 4.135, 16.823], [22.565, 5.903, 17.296], [20.586, 7.465, 16.959], [25.596, 9.656, 17.204], [21.851, 11.9, 16.91], [17.888, 3.27, 17.396], [13.306, 5.507, 16.831], [21.508, 6.22, 14.944], [17.994, 7.989, 17.16], [24.027, 11.191, 15.855], [19.523, 12.412, 16.972], [15.259, 7.386, 16.391], [15.971, 1.511, 17.043], [17.904, 10.493, 17.243], [19.762, 5.065, 16.998], [21.464, 14.722, 17.061], [22.728, 9.2, 16.968], [14.366, 5.68, 19.101], [25.826, 11.02, 19.29], [17.628, 9.247, 19.402], [19.094, 3.924, 19.363], [21.158, 12.869, 19.138], [22.347, 7.579, 19.131], [16.114, 7.385, 18.961], [17.288, 1.97, 19.307], [19.464, 11.036, 19.26], [20.772, 5.702, 19.245], [22.952, 14.584, 19.22], [24.106, 9.24, 19.229], [13.813, 8.238, 19.233], [14.944, 2.922, 19.138], [17.092, 11.751, 19.364], [18.436, 6.422, 19.08], [20.542, 15.418, 19.311], [21.799, 10.116, 19.274], [16.65, 4.699, 19.238], [11.988, 6.469, 19.004], [19.976, 8.356, 19.246], [15.395, 10.063, 18.526], [23.5, 11.899, 18.97], [18.75, 13.658, 19.178], [15.221, 8.644, 21.379], [16.43, 3.28, 21.379], [18.654, 12.219, 21.379], [19.863, 6.856, 21.379], [22.087, 15.795, 21.379], [23.296, 10.432, 21.379], [13.504, 6.856, 21.379], [25.012, 12.219, 21.379], [16.937, 10.432, 21.379], [18.146, 5.068, 21.379], [20.37, 14.007, 21.379], [21.579, 8.644, 21.379], [15.825, 5.962, 21.379], [17.034, 0.599, 21.379], [19.258, 9.538, 21.379], [20.467, 4.174, 21.379], [22.691, 13.113, 21.379], [23.9, 7.75, 21.379], [18.751, 2.386, 21.379], [14.109, 4.174, 21.379], [22.184, 5.962, 21.379], [17.542, 7.75, 21.379], [25.617, 9.538, 21.379], [20.975, 11.325, 21.379], [18.38, 0.897, 23.524], [24.037, 13.411, 23.524], [21.813, 4.472, 23.524], [17.171, 6.26, 23.524], [25.246, 8.048, 23.524], [20.604, 9.836, 23.524], [20.096, 2.684, 23.524], [15.455, 4.472, 23.524], [23.53, 6.26, 23.524], [18.888, 8.048, 23.524], [26.962, 9.836, 23.524], [22.321, 11.623, 23.524], [17.776, 3.578, 23.524], [13.134, 5.366, 23.524], [21.208, 7.154, 23.524], [16.567, 8.942, 23.524], [24.642, 10.73, 23.524], [20.0, 12.517, 23.524], [14.85, 7.154, 23.524], [16.059, 1.791, 23.524], [18.283, 10.73, 23.524], [19.492, 5.366, 23.524], [21.716, 14.305, 23.524], [22.925, 8.942, 23.524]]}, "notes_on_the_results": {"warnings": ["The first layer's atoms have moved sideways against one another by 0.7 Å in rms, so that layer has turned or rearranged under the rest of the film, and the results are for that structure. In PET-MAD this placing takes 2.39 J/m² to part, against a median of 2.29 for all 16.", "The first layer has been pulled out of shape. For 1 of its 18 Cu, the nearest atom of the film's other layers is 4.39 Å away, against 2.55 Å as it was laid. Parting the film just behind that layer wasn't calculated.", "The ceramic's top, from which the height is taken, is at its highest Si, and 0.23 Å above the bare face's. Of the atoms in its outer 1 Å, 4 of 10 Si have risen by 0.12 to 0.27 Å, 1 of 5 Zr has risen by 0.11 Å and 1 of 10 Si has sunk by 0.12 Å. The rest have kept their heights within 0.1 Å.", "Relaxed from where they part, the two sides would give 2.88 J/m². The work to part is less, since a side lies lower when it's relaxed as it was first made.", "In every placing that PET-MAD tried, some atom left its layer, so this interface is not abrupt.", "By PET-MAD's energies of known phases, these two would react, by 0.06 eV an atom. This is their contact before any new phase has grown."]}, "run_times": ["search of a film's placings with PET-MAD (186 atoms): 254 s on 16 vCPUs (Intel Xeon).", "r²SCAN+rVV10 relaxation of a slab, 6 runs (90 to 186 atoms): 55 to 2,582 s each on 16 vCPUs (AMD EPYC, Intel Xeon)."]}